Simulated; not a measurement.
{"formula": "Y3Rh9Sn3Si2", "space_group": "P-62m", "property": "Seebeck coefficient against doping and temperature", "of": {"carriers": "holes"}, "method": {"name": "Boltzmann equation at a constant relaxation time, on r²SCAN's bands with spin–orbit coupling", "program": "The DFT code and BoltzTraP2 26.3.1", "known_error": "In our tests on six undoped semimetals at 300 K, it had the wrong sign in four, and missed the measured coefficients by 9 to 177 μV/K. In later tests with the DFT code on ScAs and WSi₂, whose bands overlap by over 1 eV, it had the right signs, and missed their small coefficients by up to 7 μV/K. Our only test on a doped crystal whose bands overlap by over 0.1 eV in r²SCAN was Cu₃SbSe₄, which is really a semiconductor, and there it missed measured coefficients by up to 340 μV/K. Our checks add no k-points between the lines that a note describes, so a value can occasionally be off by several times what they show, above all where many bands cross near an edge, as in a supercell."}, "notes": ["Each mass is that of one parabolic band with as many holes and the same conductivity or Seebeck coefficient. Those are of the holes alone, and count the undoped crystal's own among them. The Seebeck mass is null where no such band was found.", "The values without an axis are for grains of all orientations side by side.", "While one sign of carrier conducts, the coefficient depends on how the relaxation time changes with energy, and not on its length. The second set of values has scattering in proportion to the density of states, which in doped crystals missed measurements by more, nearly always falling short, and sometimes had the wrong sign. Among undoped semimetals it had the measured sign in CoSi, NbP, NbAs, TaAs and ScAs, but on r²SCAN's bands not in Fe₂VAl.", "Doping only moves the Fermi level in the static crystal's bands, which is crude at 10²¹ per cm³. Phonon drag and polarons are left out, and whether the crystal can be so doped or so heated isn't calculated."], "caution": "Some of these results are doubtful; see the notes after them.", "structure": {"cell": {"a": 9.755, "c": 3.484}, "sites": [["Y", "3f", 0.3989, 0, 0], ["Rh", "3g", 0.1636, 0, 0.5], ["Rh", "6k", 0.1847, 0.7018, 0.5], ["Sn", "3f", 0.7596, 0, 0], ["Si", "2c", "1/3", "2/3", 0]], "relaxed_in": "r²SCAN", "starting_structure": "a calculated one from the Materials Cloud three-dimensional crystals database, as copied in the data set Massive Atomic Diversity"}, "values": {"net_doping_per_cm3": [1e+18, 1e+19, 1e+20, 1e+21], "seebeck_coefficient_microvolt_per_K": {"300 K": [-6, -6, -5, 6], "600 K": [-11, -10, -9, 9], "900 K": [-12, -12, -10, 7]}, "seebeck_coefficient_with_scattering_by_density_of_states_microvolt_per_K": {"300 K": [18, 18, 19, 4], "600 K": [20, 20, 19, 8], "900 K": [17, 17, 17, 8]}, "seebeck_coefficient_by_axis_microvolt_per_K": {"a": {"300 K": [-9, -8, -5, 19], "600 K": [-15, -14, -10, 28], "900 K": [-11, -10, -7, 27]}, "c": {"300 K": [-6, -6, -5, 3], "600 K": [-9, -9, -8, 4], "900 K": [-12, -12, -11, 1]}}, "conductivity_over_relaxation_time_1e18_per_ohm_m_s": {"300 K": [110, 110, 110, 120], "600 K": [120, 120, 120, 120], "900 K": [130, 130, 130, 130]}, "conductivity_over_relaxation_time_by_axis_1e18_per_ohm_m_s": {"a": {"300 K": [34, 34, 33, 38], "600 K": [39, 39, 38, 41], "900 K": [45, 45, 45, 47]}, "c": {"300 K": [270, 270, 270, 270], "600 K": [280, 280, 280, 280], "900 K": [300, 300, 290, 290]}}, "undoped_seebeck_coefficient_microvolt_per_K": {"300 K": -6, "600 K": -11, "900 K": -12}, "undoped_seebeck_coefficient_with_scattering_by_density_of_states_microvolt_per_K": {"300 K": 18, "600 K": 20, "900 K": 17}, "undoped_seebeck_coefficient_by_axis_microvolt_per_K": {"a": {"300 K": -9, "600 K": -15, "900 K": -11}, "c": {"300 K": -6, "600 K": -9, "900 K": -12}}, "undoped_conductivity_over_relaxation_time_1e18_per_ohm_m_s": {"300 K": 110, "600 K": 120, "900 K": 130}, "undoped_conductivity_over_relaxation_time_by_axis_1e18_per_ohm_m_s": {"a": {"300 K": 34, "600 K": 39, "900 K": 45}, "c": {"300 K": 270, "600 K": 280, "900 K": 300}}, "undoped_carriers_of_each_sign_per_cm3": {"300 K": 4.1e+21, "600 K": 4.1e+21, "900 K": 4.1e+21}, "fermi_level_below_the_valence_band_top_eV": {"300 K": [0.8, 0.8, 0.81, 0.91], "600 K": [0.81, 0.81, 0.82, 0.91], "900 K": [0.82, 0.82, 0.83, 0.91]}, "conductivity_mass_in_electron_masses": {"300 K": [3.7, 3.7, 3.7, 3.5], "600 K": [3.3, 3.3, 3.3, 3.2], "900 K": [2.9, 2.9, 2.9, 2.8]}, "seebeck_mass_in_electron_masses": {"300 K": [null, null, null, 2.0], "600 K": [null, null, 0.25, 1.9], "900 K": [0.48, 0.49, 0.59, 1.6]}, "highest_power_factor_over_relaxation_time_1e10_W_per_m_K2_s": {"300 K": 0.48, "600 K": 1.0, "900 K": 0.65}, "doping_at_that_power_factor_per_cm3": {"300 K": 1e+21, "600 K": 1e+21, "900 K": 1e+21}, "seebeck_coefficient_at_that_power_factor_microvolt_per_K": {"300 K": 6, "600 K": 9, "900 K": 7}, "overlap_of_these_bands_eV": 1.65}, "ground_state": {"method": "r²SCAN", "program": "dft", "energy_above_hull_meV_per_atom": 0, "magnetic_order": "none"}, "notes_on_the_results": {"notes": ["The undoped crystal's own electrons and holes change the coefficient by 10 μV/K or more up to 10²¹ per cm³ at 300 K, up to 10²¹ at 600 K and up to 10²¹ at 900 K, and the second set's often at heavier doping and lower temperature too. Those values, of which some even have their sign reversed, hang on the overlap, and on giving electrons and holes the same relaxation time. HSE06 gives these bands no gap.", "The bands have an overlap of 1.65 eV, against an overlap of 1.65 eV without spin–orbit coupling. A narrow gap or an overlap can change much with the method, and these results with it.", "Within 0.3 eV of their top, the valence bands have maxima at a point near k = (0.46, 0.06, 0.16) (6 valleys). Here k is in the reciprocal axes of the conventional cell. Valleys with a barrier of under 15 meV between them count as one. Where two bands cross, the interpolation can make the crossing look like a valley.", "The sums count the calculated bands' states within 1.2 eV of the band edges, with BoltzTraP2's limit on the Fermi function's argument (fd._FD_XMAX) set to 60. For the second set, our script finds the mean squared velocity at each energy in bins of 0.005 meV, on up to eight randomly shifted k-meshes.", "BoltzTraP2 interpolated the bands from 1,830 k-points that symmetry leaves distinct, and misses further points in and around the overlap by about 2 meV. The crystal's lattice planes lie up to 8.4 Å apart, so each k-point near a band edge was put on a line of 16 across the zone, at right angles to those planes. As a check, the sums were repeated with lines of half as many, and on a coarser mesh of the interpolated bands, each time with other random shifts. That changes the given tables of Seebeck coefficients and conductivities by 1% or less, with a coefficient's size taken as at least 86 μV/K and at most 500.", "If the real crystal has a gap, even HSE06 may leave it too narrow or closed, since the structure was relaxed without one, which can move the bonds that set it.", "The undoped values hang on the overlap, and the coefficient above all on the assumption that electrons and holes have the same relaxation time. At 300, 600 and 900 K the two sets disagree even in its sign, so the bands alone don't settle it.", "The highest power factor is sought among the dopings of 10¹⁷ to 10²¹ per cm³ that give the coefficient the carriers' own sign, and leave the Fermi level within 0.5 eV of the overlap. At 300, 600 and 900 K it is still rising at one of those limits. At 300, 600 and 900 K its coefficient is under 100 μV/K in size, so the carriers' own conduction of heat would leave a poor thermoelectric."]}, "run_times": {"this_property": ["r²SCAN+SOC single point with band energies, 6 runs (17 atoms, 300 k-points): from 50 s (bands at 24 k-points) to 2.3 min (bands at 126 k-points) on 16 vCPUs (AMD EPYC), summing to 11 min.", "r²SCAN+SOC single point with band energies, 8 runs (17 atoms, 300 k-points): from 3.2 min (bands at 151 k-points) to 14 min (bands at 152 k-points) on 16 vCPUs (Intel Xeon), summing to 53 min.", "BoltzTraP2, band interpolation and Boltzmann transport, 3 runs (17 atoms, 62 bands): from 1.9 min (1,830 irreducible k-points) to 3.6 min (1,397 irreducible k-points) on 4 vCPUs, summing to 9.1 min.", "BoltzTraP2, band interpolation and search for valleys (17 atoms, 62 bands, 622 irreducible k-points): 16 s on 4 vCPUs (AMD EPYC).", "Together these used 18 vCPU-hours."]}}